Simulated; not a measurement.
{"formula": "NbMoB2", "space_group": "Pmc2_1", "property": "orbital make-up of the electronic states", "method": {"name": "r²SCAN, with Löwdin's projections of the states", "program": "our DFT code", "known_error": "In our tests on 61 crystals, our DFT code and VASP agreed within 0.05 eV on a centre and 1 point on a share nine times in ten, but another choice of orbitals often changes a share by 10 to 60% of itself, and typically moves a centre by 0.1 eV, or by 0.3 for an early metal's d and 0.7 for a metal's p."}, "notes": ["Our DFT code projects the states on free atoms' orbitals, made orthogonal by Löwdin's method, and our own script averages over energy, so counts and shares are approximate.", "A shell's centre is the mean energy of the middle 80% of its filled states, over all its element's atoms, and its marks are the means around their 10% and 90% points. Its count includes its share of the bonds, so a formally empty shell has one too.", "Energies are from the Fermi level, and states are counted down to −17 eV. A shell may have gaps between its marks, so its centre is a mean and needn't be a level. Weight in a distant band can pull a mark far out, and the centre too.", "Densities of states are of both spins, and are converged to about 5%, except beside narrow peaks and in dips. Those at the Fermi level are averaged over about 0.1 eV, so beside a steep edge they take in its tail.", "The rest of the states lies in shells that aren't named, such as most elements' outer s, or in no orbital, as between the atoms. Most metals' empty p shells aren't projected on, so their neighbours' counts and shares take in part of that weight."], "caution": "The crystal's structure or ground state is in some doubt; see the notes after the results.", "values": {"filled_shells": {"Nb 4d": {"electrons_per_atom": 4.1, "centre_eV": -3.63, "lower_mark_eV": -7.7, "upper_mark_eV": -1.0}, "Mo 4d": {"electrons_per_atom": 5.1, "centre_eV": -3.52, "lower_mark_eV": -7.2, "upper_mark_eV": -1.0}, "B 2p": {"electrons_per_atom": 2.5, "centre_eV": -4.96, "lower_mark_eV": -9.0, "upper_mark_eV": -2.5}}, "states_at_the_fermi_level_per_eV_per_atom": 0.43, "mean_states_per_eV_per_atom_in_ranges_from_the_fermi_level": {"−1.5 to 0 eV": 0.25, "−0.3 to 0 eV": 0.36, "0 to 0.3 eV": 0.42, "0 to 1.5 eV": 0.52}, "shares_at_the_fermi_level_percent": {"Mo 4d": 47, "Nb 4d": 37, "B 2p": 12, "the rest": 4}, "states_at_the_fermi_level_per_eV_per_atom_of_its_element": {"Nb 4d": 0.65, "Mo 4d": 0.81, "B 2p": 0.11}}, "structure": {"cell": {"a": 3.127, "b": 4.609, "c": 6.023}, "sites": [["Nb", "2a", 0, 0.1286, 0], ["Mo", "2b", 0.5, 0.3696, 0.3505], ["B", "2a", 0, 0.356, 0.6404], ["B", "2b", 0.5, 0.1569, 0.706]], "relaxed_in": "r²SCAN", "starting_structure": "a calculated one from the Alexandria database"}, "ground_state": {"method": "r²SCAN", "program": "our DFT code", "energy_above_hull_meV_per_atom": 14, "magnetic_order": "none"}, "notes_on_the_results": {"notes": ["Within 1.5 eV of the Fermi level the density of states, per eV and atom and averaged over about 0.1 eV, is highest (0.61) at +1.05 eV. Within 1.5 eV of the Fermi level it is lowest (0.16) at −1.00 eV.", "The remaining notes are on the crystal's structure and ground state.", "The crystal lies 14 meV per atom above another structure of this formula, one built by analogy with a form of NbWB₂, in space group Amm2."]}, "run_times": {"this_property": ["Our DFT code, r²SCAN single point with density of states (8 atoms, 528 k-points, 3,234-point k-mesh for the density of states): 17 s on 16 vCPUs (AMD EPYC)."]}}